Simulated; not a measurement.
{"title": "Surface group's replacement, on hydroxylated α-Al₂O₃(0001), with 15.3 bridging OH per nm²: MeSO₃H replaces a surface OH with O₃SMe, releasing H₂O", "sort": "surface group's replacement", "process": "Steps of this sort occur in a surface's treatment before or during atomic layer deposition. These molecules and this surface are one of many combinations that were calculated for comparison, and need not be a working process.", "equation": "OH* + MeSO₃H → O₃SMe* + H₂O", "notation": "A star marks what is bound to the surface.", "surface": "hydroxylated α-Al₂O₃(0001), with 15.3 bridging OH per nm²", "molecules": ["MeSO₃H, methanesulfonic acid", "H₂O, water"], "series": [{"series": "on several surfaces: MeSO₃H replaces a surface OH with O₃SMe, releasing H₂O", "what_changes": "the surface", "here": "hydroxylated α-Al₂O₃(0001), with 15.3 bridging OH per nm²"}, {"series": "on hydroxylated α-Al₂O₃(0001), with 15.3 bridging OH per nm²: HY replaces a surface OH with Y, releasing H₂O", "what_changes": "the molecule HY", "here": "MeSO₃H"}], "method": {"slab": "The slab was cut from the bulk crystal, with 4 Al–O₃–Al layers, of which the lowest is held. Each outer Al was replaced by three H. Its back is bare and relaxed. The cell has r²SCAN+rVV10's own lattice constants. For this record DFT relaxed all but the 35 held atoms of the slab's 154 (Al₄₉H₂₁O₈₄), in a periodic cell of 12.58 by 12.58 Å at 120° (1.37 nm²) that is 25 Å high.", "dft": "Plane-wave PAW DFT in our DFT code, with a cutoff of 540 eV (around which the plane waves fade out), the Γ point alone, Gaussian smearing of 0.01 eV and a dipole correction. Each gas is one molecule in a box, at the same cutoff. Structures were converged on r²SCAN+rVV10's own forces, to 0.03 eV/Å unless a doubt says otherwise, by our optimiser, in which a learned potential only chooses the next point. Each energy is then a single point with a search for lower electronic states, magnetic ones included. The values in HSE06-D3(BJ), rev-vdW-DF2, RPBE and ωB97M-V are such single points on r²SCAN+rVV10's structures, and not those methods' own minima or saddles. RPBE has no dispersion term, so can put a state that dispersion binds, as it does a large adsorbed molecule, far too high.", "search": "Paths were searched with the potential PET-MAD (PET-MAD-S 1.6, learned from r²SCAN without spin), with D3(BJ) added. From 8 choices of reacting atoms it relaxed 240 poses with the bonds half made, tried to climb from 48 of them to saddles, and drove the bonds from 30 other starts, and found 20 paths, repeats included. The choices were of these sorts: in place of an OH bonded to two Al, with the molecule's hydrogen going straight to the OH; in place of an OH bonded to two Al, with the acid's other oxygen binding. A second learned potential made 96 further searches for saddles and relaxed 200 poses of the adsorbed gas. 2 of the lowest paths were then tried in DFT. A path, or another reaction altogether, may exist.", "warnings": "The optimiser's points go through the program's interface for dynamics, which can warn of a trajectory's energy whenever the search jumps to an unrelated structure. A real change of electronic state at a given structure shows against its single point, and is then listed as a doubt."}, "known_errors": ["This sort of step hasn't been checked against measurements. Where 17 of our saddles' energies from the gas were set against experiments, mostly for small molecules on silicon and metals, r²SCAN+rVV10 was off by 0.38 eV on average (70% of their mean size), and too low in 16. On the same structures the error was 0.30 eV (55%) in rev-vdW-DF2, 0.28 eV (51%) in RPBE.", "In 97 random steps of this kind, searched with one potential, a second search with twice the tries found a path more than 0.1 eV lower, or one with no barrier, in 16, where barriers averaged 0.9 eV. Three slower ones hadn't ended, and neither search can find a mechanism that wasn't among its routes.", "On our structures, mostly of non-metals, VASP's single points repeated 133 of r²SCAN+rVV10's barriers to 0.008 eV on average (1% of their mean size), and 159 reaction energies to 0.012 eV (1%). A finer k-mesh moved such values by under 0.01 eV on average (under 1%), and by 0.17 eV at most.", "Energies are electronic ones, extrapolated to no smearing, with no zero-point, thermal or entropy terms and no spin–orbit coupling. They hold for this slab and coverage, and the slab's size wasn't varied for this case."], "doubts": ["Some of these results are doubtful; see the notes after them."], "reacting_bonds": {"where_the_product's_search_began": "in place of an OH bonded to two Al, with the acid's other oxygen binding", "bonds_to_form": ["H163–O128", "Al109–O157"], "bonds_to_break": ["O159–H163"], "bonds_free_to_break_or_stay": ["Al100–O128", "Al109–O128"]}, "outcome": "No path for this step was found, so the barrier is unknown. One search ended thus: “The path has a hump, at which no saddle was found.” The product is the lowest that a separate search with the potential found, relaxed by DFT.", "values": [{"quantity": "barrier", "definition": "No path was found.", "eV": null}, {"quantity": "adsorption energy", "definition": "The energy of the adsorbed complex less that of the reactants apart. It's negative where the gas binds, before it reacts. Only places near the reacting sites were searched.", "eV": {"r²SCAN+rVV10": -1.03, "HSE06-D3(BJ)": -1.09, "rev-vdW-DF2": -0.92, "RPBE": -0.18, "ωB97M-V": -0.99}, "agreement": "The slab's 4 methods with dispersion agree on the sign, and span 0.17 eV, or 17% of r²SCAN+rVV10's value. RPBE, without dispersion, has the same sign as r²SCAN+rVV10."}, {"quantity": "reaction energy", "definition": "The energy of the products apart less that of the reactants apart. It's negative where the step releases energy.", "eV": {"r²SCAN+rVV10": -0.69, "HSE06-D3(BJ)": -0.85, "rev-vdW-DF2": -0.62, "RPBE": 0.08, "ωB97M-V": -0.78}, "agreement": "The slab's 4 methods with dispersion agree on the sign, and span 0.23 eV, or 33% of r²SCAN+rVV10's value. RPBE, without dispersion, has the opposite sign to r²SCAN+rVV10."}], "states": {"about": "All of these are r²SCAN+rVV10's, unless a key names another method. An atom's number is its place in the cell, and a bonded neighbour is any atom within about 1.3 times the sum of the covalent radii, which at a saddle can be a mere contact. Energies count from the surface before the step, with any arriving gas far away. Stiff vibrations are the harmonic ones above 1300 cm⁻¹, of the atoms around the reacting bonds alone. A slab's gap and edges are those of the whole thin slab at its k-points, surface states and underside included, so they aren't the material's own. Where a molecule has no bound empty level, its LUMO is a state of its box. The dipole is the whole cell's, and is positive where its positive end is on top.", "in_order": [{"state": "the surface before the step", "is": "a minimum", "lengths_Å": {"Al100–O128": 1.93, "Al109–O128": 1.82}, "stiff_vibrations_per_cm": [3613], "bonded_neighbours_Å": {"Al100": "O92 1.88, O86 1.89, O81 1.89, O128 1.93, O121 1.93, O114 1.94", "Al109": "O128 1.82, O123 1.82, O113 1.83, O92 1.91, O88 1.94, O80 1.95", "O128": "H151 0.97, Al109 1.82, Al100 1.93"}, "bader_charges_e": {"Al100": 2.6, "Al109": 2.6, "O128": -1.5}, "gap_eV": {"r²SCAN+rVV10": 5.0, "HSE06-D3(BJ)": 5.69}, "band_edges_from_the_vacuum_eV": {"r²SCAN+rVV10": {"highest_filled": -5.57, "lowest_empty": -0.57}, "HSE06-D3(BJ)": {"highest_filled": -6.32, "lowest_empty": -0.63}}, "dipole_e_Å": 0.84}, {"state": "the arriving gas", "is": "a molecule of CH₄SO₃", "lengths_Å": {"O159–H163": 0.97}, "stiff_vibrations_per_cm": [1356, 3767], "bonded_neighbours_Å": {"O157": "S156 1.42", "O159": "H163 0.97, S156 1.61", "H163": "O159 0.97"}, "bader_charges_e": {"O157": -1.37, "O159": -1.24, "H163": 0.62}, "homo_lumo_gap_eV": {"r²SCAN+rVV10": 7.47, "HSE06-D3(BJ)": 8.05}}, {"state": "the adsorbed complex", "is": "a minimum off the path, the lowest that was found with the gas whole, which may lie at another site", "energy_eV": -1.03, "lengths_Å": {"O159–H163": 1.04, "H163–O114": 1.53, "O158–H141": 1.9}, "stiff_vibrations_per_cm": [1320, 1415, 2494, 3590], "bonded_neighbours_Å": {"O114": "H135 0.97, Al110 1.85, Al100 2.05", "H141": "O121 0.97", "O158": "S156 1.45", "O159": "H163 1.04, S156 1.56", "H163": "O159 1.04"}, "bader_charges_e": {"O114": -1.44, "H141": 0.62, "O158": -1.4, "O159": -1.34, "H163": 0.66, "sum over the atoms from the gas": -0.07}, "gap_eV": {"r²SCAN+rVV10": 5.3, "HSE06-D3(BJ)": 6.03}, "dipole_e_Å": 0.12}, {"state": "the surface after the step", "is": "a minimum", "lengths_Å": {"Al109–O157": 1.94}, "bonded_neighbours_Å": {"Al100": "O86 1.81, O92 1.85, O81 1.86, O114 1.88, O121 1.89, O157 2.37", "Al109": "O123 1.80, O113 1.81, O88 1.91, O92 1.91, O80 1.92, O157 1.94", "O157": "S156 1.52, Al109 1.94, Al100 2.37", "O159": "S156 1.46"}, "bader_charges_e": {"Al100": 2.6, "Al109": 2.6, "O157": -1.5, "O159": -1.4}, "gap_eV": {"r²SCAN+rVV10": 5.38, "HSE06-D3(BJ)": 6.13}, "band_edges_from_the_vacuum_eV": {"r²SCAN+rVV10": {"highest_filled": -6.17, "lowest_empty": -0.79}, "HSE06-D3(BJ)": {"highest_filled": -6.94, "lowest_empty": -0.81}}, "dipole_e_Å": 0.38, "other_bonds_since_the_reactants": "Al100–O157 formed"}, {"state": "the leaving gas", "is": "a molecule of H₂O", "lengths_Å": {"H163–O128": 0.96}, "stiff_vibrations_per_cm": [1642, 3810, 3912], "bonded_neighbours_Å": {"O128": "H163 0.96, H151 0.96", "H163": "O128 0.96"}, "bader_charges_e": {"O128": -1.13, "H163": 0.57}, "homo_lumo_gap_eV": {"r²SCAN+rVV10": 7.22, "HSE06-D3(BJ)": 7.97}}]}, "structures": {"about": "Positions in Å of the reacting groups and the atoms that hold them, with the vacuum along +z. The slab is periodic in its plane, so two bonded atoms may be printed a cell apart. The minima and saddles are r²SCAN+rVV10's.", "the surface before the step": "O80 3.87 1.68 10.46; O81 2.97 6.34 10.46; O86 0.21 5.63 10.47; O88 4.71 4.08 10.47; O92 2.20 3.59 10.47; Al100 1.80 5.19 11.39; Al109 3.57 3.13 11.72; O113 2.45 2.00 12.61; O114 1.55 6.67 12.61; O121 0.62 4.21 12.57; O123 5.11 2.66 12.57; O128 3.17 4.65 12.63; H151 3.92 5.27 12.65", "the surface after the step": "O80 3.87 1.68 10.45; O81 2.96 6.30 10.48; O86 0.17 5.64 10.42; O88 4.69 4.09 10.51; O92 2.23 3.62 10.52; Al100 1.70 5.21 11.30; Al109 3.61 3.09 11.72; O113 2.46 1.99 12.60; O114 1.58 6.61 12.55; O121 0.62 4.23 12.51; O123 5.15 2.63 12.54; C155 4.14 5.78 15.14; S156 3.17 4.47 14.46; O157 3.29 4.57 12.94; O158 3.72 3.22 14.93; O159 1.80 4.77 14.86; H160 3.76 6.73 14.78; H161 5.17 5.66 14.84; H162 4.02 5.68 16.22"}, "notes_on_the_results": {"doubts": ["One of the potential's lowest adsorbed complexes reacted as DFT relaxed it, by this step or another, so there may be a way with no barrier, or a deeper well before the saddle."]}, "run_times": ["search for the step's paths with the learned potential PET-MAD and D3(BJ), 2 runs (163 atoms): 3,533 to 11,193 s each on 16 vCPUs (AMD EPYC, Intel Xeon).", "first guesses at the step's saddles with the learned potential PET-MAD and D3(BJ), 2 runs (163 atoms): 477 to 735 s each on 16 vCPUs (AMD EPYC, Intel Xeon).", "searches for saddles and their ends with a learned potential, and not DFT, 4 runs (163 atoms): 26 to 281 s each on one shared H100.", "relaxations with a learned potential, and not DFT, 3 runs (160 to 163 atoms): 39 to 61 s each on one shared H100.", "checks of the proposed structures with the learned potential PET-MAD and D3(BJ), 3 runs (163 atoms): 43 to 54 s each on 8 vCPUs (AMD EPYC, Intel Xeon).", "r²SCAN+rVV10 relaxation in our DFT code, with the learned potential PET-MAD choosing the steps, 15 runs (154 to 163 atoms): 34 to 222 s each on 16 vCPUs (AMD EPYC, Intel Xeon).", "r²SCAN+rVV10 single point in our DFT code, with a search for lower electronic states, 15 runs (154 to 163 atoms): 48 to 97 s each on 16 vCPUs (AMD EPYC, Intel Xeon).", "r²SCAN+rVV10 relaxation of a molecule in our DFT code, with the learned potential PET-MAD choosing the steps, 2 runs (3 to 9 atoms): 24 to 26 s each on 8 vCPUs (AMD EPYC, Intel Xeon).", "r²SCAN+rVV10 single point of a molecule in our DFT code, with a search for lower electronic states, 2 runs (3 to 9 atoms): 25 to 28 s each on 8 vCPUs (AMD EPYC).", "r²SCAN+rVV10 search for saddles and their ends in our DFT code, with the learned potential PET-MAD choosing the steps, 2 runs (163 atoms): 6,003 to 8,214 s each on 16 vCPUs (AMD EPYC).", "search for the lowest product with the learned potential PET-MAD and D3(BJ) (163 atoms): 496 s on 16 vCPUs (Intel Xeon).", "rev-vdW-DF2 single point of a molecule in our DFT code, with a search for lower electronic states, 2 runs (3 to 9 atoms): 15 s each on 8 vCPUs (AMD EPYC, Intel Xeon).", "RPBE single point of a molecule in our DFT code, with a search for lower electronic states, 2 runs (3 to 9 atoms): 9 to 13 s each on 8 vCPUs (AMD EPYC).", "HSE06-D3(BJ) single point of a molecule in our DFT code, with a search for lower electronic states, 2 runs (3 to 9 atoms): 13 to 21 s each on 8 vCPUs (AMD EPYC, Intel Xeon).", "ωB97M-V single point of a molecule in our DFT code, with a search for lower electronic states, 2 runs (3 to 9 atoms): 52 to 55 s each on 8 vCPUs (AMD EPYC).", "rev-vdW-DF2 single point in our DFT code, with a search for lower electronic states, 4 runs (154 to 163 atoms): 30 to 70 s each on 16 vCPUs (AMD EPYC).", "RPBE single point in our DFT code, with a search for lower electronic states, 4 runs (154 to 163 atoms): 27 to 45 s each on 16 vCPUs (AMD EPYC).", "HSE06-D3(BJ) single point in our DFT code, with a search for lower electronic states (154 atoms): 18 s on one H100.", "ωB97M-V single point in our DFT code, with a search for lower electronic states, 4 runs (154 to 163 atoms): 21 to 29 s each on one H200.", "HSE06-D3(BJ) single point in our DFT code, with a search for lower electronic states, 3 runs (160 to 163 atoms): 15 to 18 s each on one H200.", "r²SCAN+rVV10 force constants by finite differences in our DFT code, 4 runs (154 to 163 atoms): 797 to 1,263 s each on 16 vCPUs (AMD EPYC).", "r²SCAN+rVV10 force constants by finite differences in our DFT code, 2 runs (3 to 9 atoms): 57 to 120 s each on 8 vCPUs (AMD EPYC, Intel Xeon)."]}